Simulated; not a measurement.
{"formula": "RbCrP2Se4S3", "space_group": "C2", "property": "relaxed structure and formation energy", "method": {"name": "r²SCAN+rVV10", "program": "dft"}, "notes": ["The hull is built from a list of measured and predicted phases of these elements, in the same method. Most of those were relaxed by a learned potential and then loosely by DFT, which in a few left the potential's cell as it was.", "In our tests the cohesive energies of 22 transition metals missed by 0.4 eV per atom on average, and a compound carries its elements' errors in proportion.", "A label such as Se1 counts that element's sites, in the structure's order.", "The formation energy is relative to bcc Rb, antiferromagnetic bcc Cr, black P (measured enthalpies usually start from red P or else from white P, which lies higher), trigonal Se and orthorhombic S₈.", "Our list of phases has no other structure of this formula, so none was compared.", "Its gap is called direct or indirect in the zone of the magnetic cell, which is twice as large as the crystal's primitive cell and folds its bands.", "Without a U, the gap in r²SCAN+rVV10 of a compound with moments on an open d shell can be several times too narrow.", "r²SCAN+rVV10 can choose the wrong magnetic order, or give one to a crystal that really has none."], "values": {"formation_energy_eV_per_atom": -0.613, "energy_above_hull_meV_per_atom": 1, "cohesive_energy_eV_per_atom": 3.5, "band_gap_eV": 1.95, "gap_is_direct": false, "least_direct_gap_eV": 1.97, "density_g_per_cm3": 3.6, "volume_Å3_per_atom": 25.67, "magnetic_order": "antiferromagnetic", "kind_of_order_is_decided_in_this_method": true, "net_moment_μB_per_formula_unit": 0.0, "dimensions_of_bonding": 3, "is_polar": true, "nearest_neighbours_Å": {"P–S": 2.03, "P–Se": 2.18, "Cr–S": 2.41, "Rb–S": 3.34}, "neighbours": {"Rb": "4 S (2 at 3.34 and 2 at 3.60 Å) and 6 Se (2 at 3.55, 2 at 3.81 and 2 at 3.96 Å) [2 more Se at 4.30 Å]", "Cr": "2 S at 2.41 Å and 4 Se (2 at 2.56 and 2 at 2.57 Å) [CrS₂Se₄ octahedron, angles 84 to 103°]", "P": "2 S at 2.03 and 2.15 Å and 2 Se at 2.18 Å", "Se1": "1 P at 2.18 Å, 1 Cr at 2.56 Å (P–Se–Cr 111°) and 1 Rb at 3.55 Å", "Se2": "1 P at 2.18 Å, 1 Cr at 2.57 Å (P–Se–Cr 82°) and 2 Rb at 3.81 and 3.96 Å", "S1": "2 P at 2.15 Å (109° apart) and 2 Rb at 3.34 Å", "S2": "1 P at 2.03 Å, 1 Cr at 2.41 Å (P–S–Cr 89°) and 1 Rb at 3.60 Å"}, "shortest_distances_of_other_pairs_Å": {"Rb–P": 3.99}, "lowest_mixture_of_other_formulas": [{"formula": "RbCrP2Se7", "space_group": "C2", "share_of_atoms": 0.571, "formation_energy_eV_per_atom": -0.526, "structure_is_from": "OQMD"}, {"formula": "RbCrP2S7", "space_group": "C2", "share_of_atoms": 0.429, "formation_energy_eV_per_atom": -0.731, "structure_is_from": "OQMD"}], "energy_above_that_mixture_meV_per_atom": 1}, "structure": {"cell": {"a": 8.738, "b": 9.989, "c": 6.547, "beta": 98.8}, "sites": [["Rb", "2a", 0, 0, 0], ["Cr", "2b", 0, 0.5407, 0.5], ["P", "4c", 0.2009, 0.1899, 0.5758], ["Se", "4c", 0.1454, 0.3668, 0.7441], ["Se", "4c", 0.184, 0.7141, 0.6947], ["S", "2b", 0, 0.0648, 0.5], ["S", "4c", 0.1611, 0.5641, 0.2352]], "relaxed_in": "r²SCAN+rVV10", "before_relaxation": {"source": "a calculated one from the Open Quantum Materials Database", "space_group": "C2", "cell": {"a": 8.869, "b": 10.181, "c": 6.785, "beta": 97.3}, "sites": [["Rb", "2a", 0, 0, 0], ["Cr", "2b", 0, 0.5714, 0.5], ["P", "4c", 0.1984, 0.22, 0.5685], ["Se", "4c", 0.1439, 0.3993, 0.7274], ["Se", "4c", 0.1786, 0.7371, 0.694], ["S", "2b", 0, 0.0971, 0.5], ["S", "4c", 0.1665, 0.5965, 0.2488]]}}, "notes_on_the_results": {"notes": ["DFT reaches this structure both by itself and after a learned potential has taken the relaxation's first steps. No distortion of lower symmetry was looked for, except any that an order of spins or orbitals brings, so the crystal may be unstable against one.", "Through its 4 Se and 2 S, Cr shares edges with 2 P, and corners with 2 P. Through its 2 Se and 2 S, P shares an edge with 1 Cr, and corners with 1 Cr and 1 P (P–S–P 109°). That count leaves out Rb."], "on_the_method": {"known_error": "On compounds with a large volume per atom in our tests, it missed measured formation enthalpies by 0.06 eV per atom and volumes by 1.7% on average. Its competing phases and elements may have used any of our builds. Put on one zero, their energies agreed within 0.13 meV per atom in nine of ten, but about one magnetic run in fifty ended in another state."}}, "run_times": {"relaxation_and_ground_state": ["The learned potential PET-OMat, first guess at the structure, which DFT may not use (11 atoms): 7 s on 4 vCPUs (Intel Xeon).", "r²SCAN+rVV10 single point, 8 runs (11 atoms): from 20 s (36 k-points, light settings) to 36 s (50 k-points, spin-polarised, light settings) on 4 vCPUs (Intel Xeon), summing to 3.9 min.", "r²SCAN+rVV10 single point, 8 runs (spin-polarised): from 11 s (22 atoms, 18 k-points, light settings) to 43 s (11 atoms, 144 k-points) on 16 vCPUs (Intel Xeon), summing to 3.0 min.", "r²SCAN+rVV10 relaxation, 2 runs (11 atoms, spin-polarised): 8 s (24 k-points, 7 steps) and 11 s (36 k-points, 9 steps) on 16 vCPUs (AMD EPYC).", "r²SCAN+rVV10 single point with band energies, 2 runs (22 atoms, 72 k-points, spin-polarised): 35 s (bands at 18 k-points) and 1.8 min (bands at 57 k-points) on 16 vCPUs.", "Together these used 1.8 vCPU-hours."]}}